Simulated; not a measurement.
{"property": "capture of carriers at a defect's level", "host": "monoclinic HfO₂", "formula": "HfO2", "space_group": "P2_1/c", "defect": "Lu on a site of Hf", "symbol": "Lu_Hf", "level": "(+1/0)", "series": ["Capture at the levels of Lu_Hf in monoclinic HfO₂", "Capture at the (+1/0) level of Lu_Hf in monoclinic HfO₂, alone and with a neighbouring defect", "Capture at the (+1/0) level of defects on a site of Hf in monoclinic HfO₂", "Capture at the (+1/0) level of Lu on a cation's site, in several hosts"], "method": "Every value is calculated by DFT, and not measured, in our plane-wave PAW DFT code. Each is under its method's name: the screened hybrid HSE06; DD-r²SCAN, which is r²SCAN with a share of 1/ε∞ = 0.22 of unscreened exact exchange; the middle-range hybrid HISS; or plain r²SCAN, whose gap is too narrow. The cell has 144 sites, on r²SCAN's lattice, with one mean-value k-point and smooth cutoffs centred on 510 eV (HSE06 and HISS) and 540 eV (DD-r²SCAN and r²SCAN). Each charge's start came from a search of many sites, shapes and spins in r²SCAN and HSE06, on an earlier build. HSE06 relaxed those starts. To find two states that a downhill path joins, one charge's structure is then given the other charge and relaxed. Each method relaxed both states at those spins, and followed each along the line through the minima, with closed shells kept unpolarised. Lower electronic states were searched for at both minima's structures, and not at the other points. The points take a looser SCF tolerance than the default, which moved a test's energy by under 0.2 meV. Where the carrier leaves its orbital on the defect, the difference of the two curves is extended as a straight line. Levels have Kumagai and Oba's correction (Phys. Rev. B 89, 195205), and count from that method's own band edges. The ions beyond the cell are added, as a second vibration that a point charge displaces, to the relaxation energies, Huang–Rhys factors, light, barriers and cross-sections. Cross-sections follow Alkauskas, Yan and Van de Walle (Phys. Rev. B 90, 075202), on each method's anharmonic curves. All take HSE06's electron–phonon coupling with the bands within 26 meV of the edge, uncorrected for the cell's charge, and a point charge's Sommerfeld factor at HSE06's harmonic mean mass. That analysis is by our own code. There is no spin–orbit coupling, dispersion term, vibrational entropy or narrowing of the gap by vibrations.", "lab_check": {"result": "This kind missed most of the marks that were set before it was compared with measurements. Only its levels passed. The figures are HSE06's, mostly for Si, Ge and GaN, and no gate oxide or silicon nitride was checked.", "levels": "Passed in HSE06 and DD-r²SCAN, and missed in the other two. 55 of 57 were found, and missed by 0.13 eV on average (10% of the gap), and by up to 0.67. DD-r²SCAN's missed by 0.13, HISS's by 0.18 and r²SCAN's by 0.28. Differences within a host missed by 0.14 eV, which is 90% of their mean size, though those over 0.2 eV had the right sign in 93% of pairs. The only three in oxides (Ga₂O₃ and ZnO) were all about 0.4 eV too shallow (34 to 71% of their depth). HSE06's gaps of GaN and AlN are 8% too narrow, and the other hybrids' 5 to 16% too wide. Oxides' gaps may be further off.", "relaxation_energies": "Missed. 20 were too large by 0.17 eV on average (53% of the measured mean), as an offset and not a factor, and the other hybrids' were larger still. In GaN about 0.07 eV of that comes from how the measured ones are defined. Changes within a host were good to 28%, and those over 0.1 eV had the right sign in 96% of pairs. Ten phonon energies were 37% too low, largely as they leave out the ions beyond the cell.", "light": "Missed. All 16 energies were too low, by 0.45 eV on average (17%; DD-r²SCAN's missed by 12% and HISS's by 11%) and by up to 1.3 in ZnO, though changes over 0.2 eV within a host all had the right sign. Ten widths in GaN were within 11% on average, but their order was unreliable.", "cross_sections": "Missed badly. 30 of 44 got a value. The 16 that release under three times their relaxation energy were off by a median factor of 10, and by up to 10⁵. The other 14 were off by a median factor of about 6,000, and by up to 10¹⁰ or more, nearly all too low, as were all 7 at attractive centres.", "barriers": "Missed. The cross-sections' own had a value for only 11, which missed by 0.02 eV on average, or as much as their size. Of the 16 classical barriers on the curves, 8 were under 0.1 eV, and the rest were 0.12 to 2.3 eV. So a high barrier or a small cross-section here doesn't show that the real capture is slow."}, "known_error": "A random sample, of 69 levels of 25 defects, was repeated in HSE06 in a cell about twice as large, at one k-point. In gaps over 2 eV the levels moved by 0.3% of the gap on average, the relaxation energies by 1.5% of their mean and the barriers by 5% of theirs. In narrower gaps those were 1.3%, 7% and 27%, the last mostly in a few cases. Cross-sections typically moved under twofold, but at worst by over 10⁵ (in Ge). By the later, fuller set of those repeats, about one in nine distances between the minima, and one in seven Huang–Rhys factors, moved by 10% or more. Searching 26 crossings in all coordinates changed their barriers by about 20% of their mean, and lowered 5 by over 0.1 eV. In a small cell, VASP's HSE06 repeated 172 sums of the two relaxation energies to 0.3% of their mean in the wider gaps, and to 0.5% in the narrower. In one more it ended in another electronic state, and was 55% higher. A barrier that rests on an extended curve is rough. Searching 61 defects again, with three times the random moves, found a lower state at 7 of their 183 stable charges (4%).", "definitions": "Q is the mass-weighted distance along the straight line from the higher charge's minimum (x = 0) to the lower's (x = 1). A charge's relaxation energy is its energy at the other's structure above its own minimum. Its phonon energy is from the cell's curvature along Q about that minimum, and its Huang–Rhys factor counts the phonons in its relaxation. A barrier on the curves is the least classical energy at which the two states meet, with the carrier at its band's edge. Tunnelling or a crossing off the line can make a real activation energy far lower, and a repulsive centre's field adds to it. Marcus's is (released − λ)²/4λ, for the mean relaxation energy λ, where the two are within twofold. A capture is inverted if it releases more than the final charge's relaxation energy. Light's energies are vertical ones, between the level and that band's edge. They're given where they lie in the gap and both charges keep the carrier on the defect, and don't show that it glows. A width is at half height, for a Gaussian. It takes one vibration along the line for all those in the cell, and so is narrower than they would give wherever soft and stiff ones both take part. A cross-section is for direct capture by many phonons alone, into one final structure, and is the coefficient over √(3kT/m), with the density-of-states mass. It leaves out capture through excited or hydrogen-like states, other vibrations, Auger capture and light, so a real one can be far larger. The carrier is taken to be in its band, though many oxides trap holes by themselves. A host's atom between the sites, with an empty site beside it, has sometimes just swung aside by about 1 Å, with its bonds whole. A small v is a vacancy.", "notes_with_values_in_HSE06_unless_they_name_another_method": ["In this host HSE06 traps a hole with no defect, about 0.11 eV from its band's edge. So a defect binds one only by as much as its level is deeper than that.", "Some of these results are doubtful; see the notes after them."], "band_gap_eV": {"HSE06": 5.72, "DD-r²SCAN": 6.58, "HISS": 6.58, "r²SCAN": 4.59}, "level_above_valence_band_eV": {"HSE06": 0.28, "DD-r²SCAN": 0.75, "HISS": 0.78}, "distance_between_the_minima_u½Å": {"HSE06": 3.05, "DD-r²SCAN": 3.26, "HISS": 3.37}, "longest_move_of_an_atom_Å": {"HSE06": 0.15, "DD-r²SCAN": 0.16, "HISS": 0.17}, "part_of_each_relaxation_energy_from_ions_beyond_the_cell_eV": 0.28, "states": [{"charge": 1, "net_spin_μB": 2, "structure_in_HSE06": "One Lu lies on a 7-fold site of Hf, with 7 O at 2.14 to 2.34 Å.", "relaxation_is_a_rough_one_from_an_extended_curve_in": "HSE06, DD-r²SCAN and HISS", "relaxation_energy_eV": {"HSE06": 0.93, "DD-r²SCAN": 1.04, "HISS": 1.27}, "phonon_energy_meV": {"HSE06": 25, "DD-r²SCAN": 26, "HISS": 27}, "Huang_Rhys_factor": {"HSE06": 29.0, "DD-r²SCAN": 32.0, "HISS": 40.0}}, {"charge": 0, "net_spin_μB": 1, "structure_in_HSE06": "One Lu lies on a 7-fold site of Hf, with 7 O at 2.14 to 2.33 Å.", "relaxation_energy_eV": {"HSE06": 1.02, "DD-r²SCAN": 1.16, "HISS": 1.3}, "phonon_energy_meV": {"HSE06": 28, "DD-r²SCAN": 29, "HISS": 29}, "Huang_Rhys_factor": {"HSE06": 29.0, "DD-r²SCAN": 34.0, "HISS": 38.0}}], "electron_capture": {"reaction": "Lu_Hf(+1) + e⁻ → Lu_Hf(0)", "centre": "attractive", "energy_released_eV": {"HSE06": 5.44, "DD-r²SCAN": 5.83, "HISS": 5.8}, "barrier_rests_on_an_extended_curve_in": "HSE06, DD-r²SCAN and HISS", "barrier_on_the_curves_eV": {"HSE06": "over 2.5", "DD-r²SCAN": "over 2.5", "HISS": "over 2.5"}, "Marcus's_barrier_eV": {"HSE06": "over 2.5", "DD-r²SCAN": "over 2.5", "HISS": "over 2.5"}, "emitted_light_eV": {"HSE06": 4.42, "DD-r²SCAN": 4.66, "HISS": 4.5}, "its_width_at_0_K_eV": {"HSE06": 0.45, "DD-r²SCAN": 0.47, "HISS": 0.51}, "doubts_on_the_cross_section": "In HSE06 the capture releases over three times its relaxation energy, where one vibration gives far too little, and other routes usually take over. The coupling along the line is very weak, as it is where symmetry forbids it, so other vibrations, or a band just past the edge, may carry the capture. An attractive centre often captures much faster through its hydrogen-like states.", "direct_multiphonon_cross_section_at_300_K_cm²": {"HSE06": "under 1e-24", "DD-r²SCAN": "under 1e-24", "HISS": "under 1e-24"}, "in_HSE06": {"coupling_eV_per_u½Å": 0.0007, "coupling_taken_at": "Lu_Hf(+1)", "Sommerfeld_factor_at_300_K": 10.0}}, "hole_capture": {"reaction": "Lu_Hf(0) + h⁺ → Lu_Hf(+1)", "centre": "neutral", "energy_released_eV": {"HSE06": 0.28, "DD-r²SCAN": 0.75, "HISS": 0.78}, "barrier_rests_on_an_extended_curve_in": "HSE06, DD-r²SCAN and HISS", "barrier_on_the_curves_eV": {"DD-r²SCAN": 0.02, "HISS": 0.05}, "Marcus's_barrier_eV": {"HSE06": 0.13, "DD-r²SCAN": 0.03, "HISS": 0.05}, "absorbed_light_that_frees_the_carrier_eV": {"HSE06": 1.3, "DD-r²SCAN": 1.92, "HISS": 2.08}, "doubts_on_the_cross_section": "A value over 1.4e-14 cm² passes what s-wave scattering allows at 300 K, so it only shows that the capture is very fast.", "direct_multiphonon_cross_section_at_300_K_cm²": {"HSE06": 2.2e-16, "DD-r²SCAN": 1.4e-14, "HISS": 4.4e-15}, "its_range_among_the_hybrids_in_decades": 1.8, "in_HSE06": {"coupling_eV_per_u½Å": 0.028, "coupling_taken_at": "Lu_Hf(+1)", "Sommerfeld_factor_at_300_K": 1.0, "coefficient_at_300_K_cm³_per_s": 1.5e-09, "cross_section_cm²": {"150 K": 3.8e-17, "450 K": 5.2e-16}, "its_activation_energy_near_300_K_eV": 0.06}}, "agreement_between_methods": {"the_level_lies": {"in the gap's lower half": "HSE06, DD-r²SCAN and HISS"}, "the_lower_barrier_on_the_curves_is": {"the hole's": "HSE06, DD-r²SCAN and HISS"}, "the_electron's_capture_is": {"inverted": "HSE06, DD-r²SCAN and HISS"}, "the_hole's_capture_is": {"not inverted": "HSE06, DD-r²SCAN and HISS"}, "range_of_λ_among_the_hybrids_as_percent_of_its_mean": 28}, "atoms_in_HSE06": {"orbital_that_takes_the_carrier": "By Löwdin's projections at x = 0.5 and one k-point, which can make like atoms differ, it has 52% on O4 (mostly p), 14% on O9 (mostly p) and 5% on O8 (mostly p), and 6% on the half of the atoms that is furthest from the defect.", "bonds_and_near_distances_that_change_most_Å_from_+1_to_0": ["Hf1–O4 2.279 → 2.115", "O4–Lu1 2.242 → 2.135", "Hf2–O4 2.104 → 2.000", "O11–Hf2 2.158 → 2.250", "O12–Hf2 2.086 → 2.171", "O3–Lu1 2.203 → 2.287"], "columns": "atom | place at x = 0, in Å from the defect's middle | move to x = 1, in Å | moments at x = 0 and 1, in μB | Bader charges likewise", "nearest_atoms": ["Lu1 | 0.00 0.00 0.00 | 0.06 -0.06 -0.03 | 0.03 0.01 | 2.24 2.24", "O1 | 1.92 0.92 0.29 | -0.03 0.09 0.06 | 0.03 0.00 | -1.36 -1.37", "O2 | -0.65 1.44 -1.47 | 0.01 -0.01 -0.01 | 0.00 0.00 | -1.41 -1.41", "O3 | -1.07 1.47 1.24 | 0.01 0.00 0.00 | 0.01 0.01 | -1.40 -1.41", "O4 | 1.26 -1.76 -0.58 | -0.01 0.05 -0.11 | 0.74 0.03 | -0.87 -1.35", "O5 | -1.51 -1.29 1.07 | 0.00 0.00 0.00 | 0.01 0.01 | -1.41 -1.42", "O6 | -1.05 -1.19 -1.66 | -0.06 0.00 -0.01 | 0.00 0.00 | -1.41 -1.41", "O7 | 0.89 -0.80 2.02 | 0.02 -0.02 -0.02 | 0.75 0.74 | -0.86 -0.87", "Hf1 | 0.47 -2.33 -2.64 | 0.03 0.04 0.06 | 0.00 0.00 | 2.77 2.77", "O8 | 1.65 -0.77 -3.22 | 0.02 0.00 -0.08 | 0.03 0.00 | -1.35 -1.36", "Hf2 | 3.11 -2.76 -0.42 | -0.14 0.05 -0.01 | 0.00 0.00 | 2.76 2.76", "O9 | 1.76 -4.14 0.28 | 0.04 -0.12 0.00 | 0.13 0.00 | -1.29 -1.36", "O10 | 2.25 -3.36 -2.31 | -0.01 -0.01 -0.03 | 0.01 0.00 | -1.36 -1.36", "O11 | 4.12 -3.77 1.20 | -0.01 0.02 0.01 | 0.00 0.00 | -1.41 -1.41", "O12 | 4.58 -3.86 -1.42 | -0.03 0.02 0.00 | 0.00 0.00 | -1.40 -1.41"]}, "curves_in_HSE06": {"columns": "x | Q in u½Å | the cell's energy in eV above its own minimum, of Lu_Hf(+1) | of Lu_Hf(0). Brackets mark a point that the curve leaves out, as one charge's electrons are changing their state there or before it, and a dash one that wasn't obtained.", "points": ["-1.88 | -5.74 | 2.572 | –", "-1.37 | -4.18 | 1.391 | –", "-0.90 | -2.74 | 0.601 | –", "-0.45 | -1.38 | 0.152 | (1.257)", "0.00 | 0.00 | 0.000 | 0.736", "0.25 | 0.76 | 0.044 | 0.446", "0.50 | 1.53 | 0.163 | 0.208", "0.75 | 2.29 | (0.301) | 0.054", "1.00 | 3.05 | (0.331) | 0.000", "1.41 | 4.29 | (0.474) | 0.154", "1.80 | 5.48 | (0.906) | 0.614", "2.19 | 6.67 | (1.673) | 1.414", "2.58 | 7.89 | (2.840) | 2.616"]}, "host_crystal": {"primitive_cell_Å": ["5.1136 0.0000 -0.0068", "0.0000 5.1816 0.0000", "-0.8647 0.0000 5.2237"], "supercell_matrix": [[-1, 2, -1], [1, 2, 1], [2, -1, -1]], "nearest_image_Å": 12.4, "means_over_directions_in_r²SCAN": {"optical_permittivity": 4.55, "static_permittivity": 17.6, "mean_longitudinal_optical_phonon_meV": 83}, "masses_of_one_band_and_valley_in_HSE06": {"electron": {"density_of_states": 1.6, "harmonic_mean": 1.3}, "hole": {"density_of_states": 3.1, "harmonic_mean": 2.7}}}, "notes_on_the_results": {"notes_with_values_in_HSE06_unless_they_name_another_method": ["The search for starts, in HSE06 or r²SCAN, met a state well under its own lowest Lu_Hf(+1), at this charge or another, in which the host had rearranged further or another defect had formed. That state wasn't taken as a start.", "The search for starts, in HSE06 or r²SCAN, met a state a little under its own lowest Lu_Hf(0), at this charge or another, in which the host had rearranged further or another defect had formed. That state wasn't taken as a start.", "In r²SCAN a carrier spread over the cell on relaxing, so there are no values.", "With no defect, this host traps two holes in HSE06 as an O–O bond, and this level is little deeper than that, if at all. "]}, "run_times": ["HSE06 relaxation and search for lower electronic states in our DFT code, 3 runs (144 atoms): 49 to 65 s each on one H200.", "HSE06 in our DFT code: both charges' relaxations, the points of both curves, and the searches for lower electronic states (144 atoms): 386 s on one H200.", "HSE06 relaxation of the perfect supercell, and band edges in the primitive cell, in our DFT code (144 atoms): 19 s on one H200.", "HSE06 electron–phonon couplings with the band edges in our DFT code (144 atoms): 151 s on one H200.", "DD-r²SCAN in our DFT code: both charges' relaxations, the points of both curves, and the searches for lower electronic states (144 atoms): 479 s on one H200.", "DD-r²SCAN relaxation of the perfect supercell, and band edges in the primitive cell, in our DFT code (144 atoms): 17 s on one H200.", "HISS in our DFT code: both charges' relaxations, the points of both curves, and the searches for lower electronic states (144 atoms): 431 s on one H200.", "HISS relaxation of the perfect supercell, and band edges in the primitive cell, in our DFT code (144 atoms): 49 s on one H200.", "r²SCAN in our DFT code: both charges' relaxations, the points of both curves, and the searches for lower electronic states (144 atoms): 1,270 s on 32 vCPUs (AMD EPYC).", "r²SCAN relaxation of the perfect supercell, and band edges in the primitive cell, in our DFT code (144 atoms): 20 s on 32 vCPUs (AMD EPYC)."]}